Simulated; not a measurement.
{"formula": "Pr2SiO4(CO3)", "space_group": "P-1", "property": "effective masses", "method": {"name": "r²SCAN without spin–orbit coupling or phonons, as the bare bands' conductivity masses, averaged over each edge's carriers at 300 K", "program": "Our DFT code and BoltzTraP2 26.3.1"}, "notes": ["A carrier's mass is the harmonic mean over directions.", "The distance to the next band is the least at one k-point, among the states within 0.1 eV of the edge.", "Real 4f levels, which are left out, can lie within the gap, and then take the place of a band edge.", "Coordinates of k are in the reciprocal axes of the conventional cell.", "The remaining notes are on the crystal's structure and ground state.", "Pr is calculated as trivalent, with its 4f electrons held in the core, so their moment and levels are left out. Its PAW file is pslibrary's, regenerated with an added f projector that was set by agreement with VASP.", "Pr's filled 4f level can really lie above the anions' bands, and narrow the gap greatly.", "The gap in r²SCAN is usually too narrow, unless a real 4f level lies inside it."], "caution": "Some of these results are doubtful; see the notes after them.", "values": {"electron_mass_mₑ": 3.2, "electron_masses_by_direction_mₑ": {"at 7° from [101]": 1.8, "at 16° from [11−1]": 3.4, "at 17° from the normal to the ac plane": 9.6}, "electron_density_of_states_mass_mₑ": 3.9, "effective_density_of_conduction_states_at_300_K_per_cm3": 1.9e+20, "conduction_bottom_at": "zone-boundary point k = (0, 0.5, 0)", "distance_to_the_next_conduction_band_eV": 0.35, "hole_mass_mₑ": 3.1, "hole_masses_by_direction_mₑ": {"at 21° from [111]": 1.5, "at 8° from [1−1−1]": 5.4, "at 26° from [1−11]": 7.9}, "hole_density_of_states_mass_mₑ": 3.7, "effective_density_of_valence_states_at_300_K_per_cm3": 1.8e+20, "valence_top_at": "Γ", "distance_to_the_next_valence_band_eV": 0.11}, "structure": {"cell": {"a": 6.685, "b": 6.711, "c": 6.952, "alpha": 94.14, "beta": 117.47, "gamma": 91.15}, "sites": [["Pr", "2i", 0.215, 0.3639, 0.2895], ["Pr", "2i", 0.2479, 0.0968, 0.7907], ["Si", "2i", 0.2495, 0.8509, 0.2725], ["C", "2i", 0.3184, 0.5966, 0.7669], ["O", "2i", -0.0144, 0.2795, 0.8983], ["O", "2i", 0.1764, 0.7263, 0.7539], ["O", "2i", 0.1627, 0.0203, 0.3983], ["O", "2i", 0.2402, 0.4233, 0.6603], ["O", "2i", 0.3684, 0.9702, 0.1526], ["O", "2i", 0.4059, 0.6919, 0.4322], ["O", "2i", 0.4694, 0.3628, 0.1185]], "relaxed_in": "r²SCAN", "starting_structure": "a guess, made by putting other elements into another crystal's structure, and relaxing or resizing it with learned potentials"}, "ground_state": {"method": "r²SCAN", "program": "our DFT code", "energy_above_hull_meV_per_atom": 0, "magnetic_order_without_4f_moments": "none"}, "notes_on_the_results": {"on_the_method": {"known_error": "We have no test on bands as narrow as its electrons' and holes', whose masses depend strongly on the functional, and whose real carriers often hop as small polarons."}}, "run_times": {"this_property": ["Our DFT code, r²SCAN single point with band energies, 5 runs (22 atoms, 48 k-points): from 8 s (bands at 7 k-points) to 22 s (bands at 307 k-points) on 16 vCPUs (Intel Xeon), summing to 83 s.", "BoltzTraP2, band interpolation and Boltzmann transport (22 atoms, 6 bands, 386 irreducible k-points): 9 s on 4 vCPUs (AMD EPYC).", "Together these used 23 vCPU-minutes."]}}